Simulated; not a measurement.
{"formula": "Ba2Ge5Si3O18", "space_group": "P-6", "property": "phonon spectrum", "method": {"name": "harmonic phonons by finite displacements in r²SCAN", "program": "Our DFT code for the forces and phonopy 4.13 for the dynamical matrices, with our own scripts for the force constants, their interpolation and the sums", "known_error": "In our tests of r²SCAN, 11 of 136 crystals with a measured structure had an imaginary mode, and in 7 crystals whose lowest mode was at 20i to 73i cm⁻¹, VASP's lay within 9 cm⁻¹ of it. Those tests had phonopy's usual interpolation, and not this one, which hasn't been tested against measurement. It's least sure for the softest sound waves, which it can make too stiff or too soft, above all in layers, chains or molecules."}, "notes": ["The force constants are from frozen waves at 4 distinct wavevectors, on a superlattice that is at least 13 Å across.", "The LO–TO splitting is from Born charges and ε∞ found by perturbation theory in our DFT code with r²SCAN.", "The optical frequencies at Γ are without the shift of the longitudinal modes.", "The zone's boundary is listed only where a wave doubles the cell.", "A negative frequency is an imaginary one.", "The remaining notes are on the crystal's structure and ground state.", "The gap in r²SCAN is typically 20 to 30% too narrow, by our tests."], "caution": "Some of these results are doubtful; see the notes after them.", "structure": {"cell": {"a": 6.692, "c": 9.763}, "sites": [["Ba", "2g", 0, 0, 0.2532], ["Ge", "2h", "1/3", "2/3", 0.2579], ["Ge", "3j", 0.4496, 0.0247, 0], ["Si", "3k", 0.457, 0.4153, 0.5], ["O", "3j", 0.3845, 0.2518, 0], ["O", "3k", 0.4105, 0.1481, 0.5], ["O", "6l", 0.0987, 0.6666, 0.3628], ["O", "6l", 0.1152, 0.4237, 0.1487]], "relaxed_in": "r²SCAN", "starting_structure": "a calculated one from the Materials Project"}, "values": {"has_imaginary_modes": true, "most_imaginary_frequency_cm-1": -28, "most_imaginary_at": "M", "highest_frequency_cm-1": 1133, "optical_frequencies_at_gamma_cm-1": [63, 69, 69, 73, 86, 86, 106, 106, 134, 134, 144, 149, 149, 165, 180, 180, 188, 202, 203, 203, 212, 212, 230, 230, 244, 244, 266, 276, 276, 279, 283, 284, 337, 337, 349, 358, 358, 362, 402, 403, 403, 407, 407, 413, 433, 433, 466, 466, 467, 467, 506, 515, 521, 534, 534, 535, 551, 551, 564, 584, 637, 744, 744, 786, 786, 803, 803, 819, 837, 895, 899, 899, 952, 952, 954, 989, 989, 1016, 1016, 1051, 1088], "highest_longitudinal_frequency_at_gamma_cm-1": 1133, "frequencies_at_zone_boundary_cm-1": {"M": [-28, 51, 55, 69, 73, 80, 81, 88, 93, 95, 103, 133, 134, 149, 154, 156, 172, 175, 183, 184, 190, 198, 204, 212, 218, 230, 239, 242, 252, 252, 264, 272, 283, 283, 296, 329, 334, 338, 360, 362, 370, 390, 391, 404, 412, 415, 433, 453, 462, 465, 481, 485, 491, 496, 508, 512, 518, 539, 551, 555, 557, 575, 582, 629, 732, 754, 791, 803, 804, 815, 817, 835, 878, 903, 915, 947, 954, 991, 995, 997, 1027, 1037, 1057, 1070], "L": [43, 57, 62, 66, 80, 86, 99, 106, 112, 122, 124, 130, 136, 138, 143, 148, 155, 163, 166, 172, 182, 193, 208, 208, 210, 225, 229, 245, 249, 255, 269, 290, 304, 306, 310, 318, 324, 331, 338, 358, 369, 391, 396, 411, 412, 415, 434, 452, 458, 464, 470, 492, 495, 500, 511, 511, 523, 536, 545, 555, 556, 562, 592, 629, 731, 754, 784, 805, 808, 813, 814, 841, 879, 903, 915, 947, 954, 990, 995, 997, 1027, 1037, 1053, 1074], "A": [57, 57, 59, 59, 69, 74, 105, 105, 106, 106, 123, 133, 133, 145, 147, 147, 161, 166, 176, 176, 179, 184, 184, 221, 221, 229, 229, 247, 247, 261, 261, 292, 292, 312, 312, 331, 345, 349, 360, 367, 367, 404, 404, 404, 407, 407, 416, 440, 440, 446, 446, 485, 485, 506, 517, 521, 527, 527, 536, 553, 553, 564, 584, 637, 744, 744, 786, 786, 803, 803, 819, 897, 899, 899, 914, 952, 952, 955, 989, 989, 1016, 1016, 1051, 1132]}, "dispersion_cm-1": {"(ζ, 0, 0)": {"ζ = 0": [0, 0, 0, 63, 69, 69, 73, 86, 86, 106, 118, 134, 138, 144, 149, 149, 165, 180, 180, 188, 202, 203, 207, 212, 212, 230, 230, 244, 252, 266, 276, 279, 279, 283, 284, 337, 337, 349, 358, 362, 372, 402, 403, 407, 407, 410, 413, 433, 454, 466, 466, 467, 479, 506, 515, 521, 534, 534, 535, 551, 564, 579, 584, 637, 744, 757, 786, 803, 803, 819, 823, 837, 895, 899, 902, 952, 954, 981, 989, 989, 1016, 1048, 1051, 1088], "ζ = 1/4*": [31, 49, 49, 61, 70, 72, 85, 88, 92, 106, 116, 118, 140, 142, 145, 149, 160, 171, 180, 186, 199, 201, 209, 214, 220, 239, 239, 242, 243, 260, 265, 278, 281, 283, 302, 320, 335, 340, 360, 361, 384, 387, 397, 405, 409, 414, 425, 442, 455, 466, 473, 474, 486, 504, 513, 514, 525, 536, 542, 555, 561, 581, 581, 630, 741, 754, 788, 803, 803, 816, 822, 836, 882, 901, 912, 949, 954, 989, 990, 992, 1020, 1046, 1053, 1079], "ζ = 1/2": [-28, 51, 55, 69, 73, 80, 81, 88, 93, 95, 103, 133, 134, 149, 154, 156, 172, 175, 183, 184, 190, 198, 204, 212, 218, 230, 239, 242, 252, 252, 264, 272, 283, 283, 296, 329, 334, 338, 360, 362, 370, 390, 391, 404, 412, 415, 433, 453, 462, 465, 481, 485, 491, 496, 508, 512, 518, 539, 551, 555, 557, 575, 582, 629, 732, 754, 791, 803, 804, 815, 817, 835, 878, 903, 915, 947, 954, 991, 995, 997, 1027, 1037, 1057, 1070]}, "(ζ, ζ, 0)": {"ζ = 0": [0, 0, 0, 63, 69, 69, 73, 86, 86, 106, 118, 134, 138, 144, 149, 149, 165, 180, 180, 188, 202, 203, 207, 212, 212, 230, 230, 244, 252, 266, 276, 279, 279, 283, 284, 337, 337, 349, 358, 362, 372, 402, 403, 407, 407, 410, 413, 433, 454, 466, 466, 467, 479, 506, 515, 521, 534, 534, 535, 551, 564, 579, 584, 637, 744, 757, 786, 803, 803, 819, 823, 837, 895, 899, 902, 952, 954, 981, 989, 989, 1016, 1048, 1051, 1088], "ζ = 1/3*": [-17, 23, 70, 77, 80, 82, 82, 88, 91, 101, 102, 127, 129, 149, 155, 164, 168, 169, 173, 183, 199, 200, 204, 212, 213, 227, 242, 253, 254, 255, 255, 273, 283, 285, 289, 334, 336, 338, 350, 362, 363, 392, 395, 405, 412, 413, 438, 460, 465, 471, 474, 485, 492, 494, 505, 505, 517, 547, 553, 553, 556, 569, 585, 630, 733, 751, 790, 803, 804, 814, 816, 835, 878, 908, 912, 946, 953, 993, 993, 1003, 1034, 1037, 1047, 1068], "ζ = 1/2": [-28, 51, 55, 69, 73, 80, 81, 88, 93, 95, 103, 133, 134, 149, 154, 156, 172, 175, 183, 184, 190, 198, 204, 212, 218, 230, 239, 242, 252, 252, 264, 272, 283, 283, 296, 329, 334, 338, 360, 362, 370, 390, 391, 404, 412, 415, 433, 453, 462, 465, 481, 485, 491, 496, 508, 512, 518, 539, 551, 555, 557, 575, 582, 629, 732, 754, 791, 803, 804, 815, 817, 835, 878, 903, 915, 947, 954, 991, 995, 997, 1027, 1037, 1057, 1070]}, "(0, 0, ζ)": {"ζ = 0": [0, 0, 0, 69, 69, 73, 78, 86, 86, 106, 106, 134, 134, 145, 149, 149, 165, 180, 180, 188, 202, 203, 203, 212, 212, 230, 230, 244, 244, 266, 276, 276, 283, 284, 337, 337, 340, 349, 358, 358, 382, 402, 403, 403, 407, 407, 413, 433, 433, 466, 466, 467, 467, 506, 515, 524, 534, 534, 535, 551, 551, 564, 584, 637, 744, 744, 786, 786, 803, 803, 819, 895, 899, 899, 918, 952, 952, 954, 989, 989, 1016, 1016, 1051, 1133], "ζ = 1/4*": [31, 31, 56, 70, 70, 73, 88, 97, 97, 111, 111, 121, 121, 149, 153, 153, 165, 176, 179, 179, 191, 191, 194, 222, 222, 225, 225, 246, 246, 259, 268, 282, 282, 315, 325, 325, 336, 354, 363, 363, 372, 403, 403, 404, 407, 407, 414, 436, 436, 454, 454, 479, 479, 506, 516, 523, 531, 531, 536, 552, 552, 564, 584, 637, 744, 744, 786, 786, 803, 803, 819, 896, 899, 899, 916, 952, 952, 955, 989, 989, 1016, 1016, 1051, 1133], "ζ = 1/2": [57, 57, 59, 59, 69, 74, 105, 105, 106, 106, 123, 133, 133, 145, 147, 147, 161, 166, 176, 176, 179, 184, 184, 221, 221, 229, 229, 247, 247, 261, 261, 292, 292, 312, 312, 331, 345, 349, 360, 367, 367, 404, 404, 404, 407, 407, 416, 440, 440, 446, 446, 485, 485, 506, 517, 521, 527, 527, 536, 553, 553, 564, 584, 637, 744, 744, 786, 786, 803, 803, 819, 897, 899, 899, 914, 952, 952, 955, 989, 989, 1016, 1016, 1051, 1132]}}, "density_of_states": {"bin_width_cm-1": 100, "percent_of_modes": [9, 17, 14, 11, 13, 11, 1, 4, 7, 8, 5, 0], "percent_imaginary": 0.2}, "mean_frequency_cm-1": null, "zero_point_energy_meV_per_atom": null, "vibrational_entropy_J_per_K_mol_atoms": null, "isochoric_heat_capacity_J_per_K_mol_atoms": null}, "ground_state": {"method": "r²SCAN", "program": "our DFT code", "energy_above_hull_meV_per_atom": 12, "magnetic_order": "none"}, "notes_on_the_results": {"notes": ["For the interpolation, each force constant, apart from the dipoles' part, which is summed by Ewald's method, is shared among its pair's periodic images, with weights that fall as the seventh power of their distance, and the shares are then adjusted to meet Born and Huang's conditions of rotational invariance and zero stress. That leaves the modes at the superlattice's own wavevectors as they were calculated.", "There are imaginary modes at 1 of the 4 wavevectors that were calculated. The lowest calculated mode is 28i cm⁻¹ at M. It has 48% of its kinetic energy on Ba and 43% on O. O moves furthest. So the crystal would distort at 0 K, unless zero-point motion prevents it. Heat can make such a structure stable, which harmonic phonons can't show.", "The sums over the modes don't count as values, since they need every mode to be real. With every imaginary mode, which is 0.2% of all, taken as a real one of the same size, the sums over the zone give a mean frequency of 446 cm⁻¹, a zero-point energy of 82.9 meV per atom, and at 298 K an entropy of 18.1 and a heat capacity of 17.0 J/(K·mol of atoms). The lowest gap in the spectrum runs from 592 to 628 cm⁻¹.", "The dispersion's lines are in the reciprocal axes of the conventional cell, and run from Γ up to the wave that doubles the primitive cell. A point with * is interpolated, which is least sure for the lowest branches, and can make a real mode imaginary, or an imaginary one real. At ζ = 0 the longitudinal modes have their shift for that direction."]}, "run_times": {"this_property": ["Our DFT code, r²SCAN single point, 48 runs: from 22 s (28 atoms, 48 k-points) to 6.8 min (56 atoms, 24 k-points) on 4 vCPUs, summing to 63 min.", "Our DFT code, r²SCAN single point, 69 runs: from 8 s (28 atoms, 48 k-points) to 82 s (56 atoms, 24 k-points) on 16 vCPUs, summing to 26 min.", "Our DFT code, r²SCAN single point, 20 runs (56 atoms, 24 k-points): 3 to 4 s each on one H100 GPU, summing to 67 s.", "Our DFT code, r²SCAN DFPT permittivity and Born charges with their ground state (28 atoms, 48 k-points, further k-points of its own for the field's response): 24 s on 16 vCPUs (AMD EPYC).", "phonopy, phonon spectrum and thermal properties from given force constants (28 atoms): 8 s on 4 vCPUs (AMD EPYC).", "phonopy, phonon spectrum and thermal properties from given force constants (28 atoms): 67 s on 1 vCPU (Intel Xeon).", "phonopy, phonon density of states from given force constants (28 atoms): 20 s on 1 vCPU (Intel Xeon).", "phonopy, phonon dispersion from given force constants (28 atoms): 1 s on 1 vCPU (Intel Xeon).", "Together these used 11 vCPU-hours and 67 s of an H100."]}}